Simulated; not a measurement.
{"fragment": "CCHCHCCHC(C)O", "formula": "C7H3O", "face": "Rh(211)", "about": "Part of a network of reactions for the thermal atomic layer deposition of Rh on itself. The slab was cut from the crystal at rev-vdW-DF2's lattice (a = 3.811 Å), and is 8.4 Å thick, with its lowest 50% of atoms held. It has (111) terraces three atoms wide, between (100) steps. In rev-vdW-DF2's tests of this slab with Cl, CO and an adatom, a finer k-mesh than the energies' moved an energy of adsorption by up to 0.02 eV (1.3%), a wider cell (where the site was the same) by 0.006 eV (0.4%), and more held layers by 0.03 eV (1.7%), where the percentages are of those energies' mean size. The clean slab has no moment in rev-vdW-DF2, but r²SCAN+rVV10 has a magnetic state that is 2 meV an atom lower, which isn't used.", "method": "Plane-wave PAW DFT. rev-vdW-DF2 made the structures and vibrations, from starts that learned potentials proposed, and r²SCAN+rVV10, optB88-vdW and RPBE are single points on those structures. optB88-vdW is close kin to rev-vdW-DF2, so their agreement shows little, and RPBE has no dispersion, so it binds large fragments too weakly. A star marks what is adsorbed. Each fragment is alone in its cell on a clean face, where a film that grows is crowded and rough. Energies are electronic, with no zero-point energy unless they say so. The slab is Rh72, with its lowest 36 atoms held, in a cell of 1.07 nm² by 25 Å, with a dipole correction. Its k-mesh is 2×2 shifted for structures and 3×3 for energies, which are extrapolated from a Gaussian smearing of 0.2 eV. Each energy had a search for lower electronic states. rev-vdW-DF2's also tested for a magnet, and the other methods have spin only where it found one. Free molecules and solids were relaxed in rev-vdW-DF2 too, in cells and meshes of their own, and each method has one cutoff for them and the slab. Atoms count as bonded within 1.22 times the sum of their covalent radii plus 0.1 Å, and hollows of different stacking aren't told apart. Wavenumbers are with the slab held still, so by the reduced mass the stretch of a bond to one of its atoms is too low, by up to about half where that atom is much the lighter.", "search": "The learned potential PET-MAD relaxed 112 starts, which were made by docking it at random sites. It then tried 96 changes to the lowest. Another learned potential relaxed 144 more starts. DFT relaxed 5 of the proposed structures.", "known_errors": ["Against 9 binding energies of H, O and small molecules on Ru, Rh and Ir, derived from measurements, the mean absolute error was 0.33 eV (29% of the mean size) in rev-vdW-DF2, 0.49 (43%) in r²SCAN+rVV10, 0.33 (29%) in optB88-vdW and 0.29 (25%) in RPBE. In rev-vdW-DF2, all of them were too strong. RPBE's error is mostly that of NH₃ and two alkanes, which it binds too weakly or not at all. In rev-vdW-DF2, 7 differences between them of over 0.2 eV (0.61 on average) were 25% off, and 100% had the right sign. So rev-vdW-DF2 missed our pass mark (0.2 eV and 25%, with differences under 50% off and 85% right in sign). Trends between faces are barely tested. No measured case had a halogen, a precursor or a large ligand, or was on Mo or a compound.", "A random 75 early fragments were searched again, about three times as hard and from another seed. In rev-vdW-DF2 that found a state over 0.1 eV lower (3% of a mean formation energy) in 6 of them, by at most 0.8 eV. The larger ones among them had had about 50 to 65 starts on PET-MAD, where later ones have 112."], "first_starts_that_became_something_else_on_PET-MAD": {"cyclo[C(O)CCCHCHCCH]*": 8, "CCHCCCHC(C)O* + H*": 2, "cyclo[C(CO)CH(CHC)CCH]*": 1, "cyclo[C(CHCHC)CC(O)CH]*": 1, "others": 4}, "formation_energy_eV": {"reaction": "7 CH4(g) + H2O(g) → CCHCHCCHC(C)O* + 13.5 H2(g)", "rev-vdW-DF2": 7.41, "r²SCAN+rVV10": 8.07, "optB88-vdW": 7.63, "RPBE": 10.36, "range": "2.95 eV, 35% of their mean size (0.66 eV without RPBE)", "signs": "agree"}, "in_rev-vdW-DF2": {"bonded": "C to 3 Rh (×2); C to 1 Rh (×4); C to 2 Rh; O to 1 Rh", "bonds_to_the_slab_Å": {"C1–Rh(s)": [1.98, 1.99, 2.02], "C2–Rh(s)": [2.27], "C4–Rh(s)": [2.17], "C6–Rh(s)": [2.12, 2.2], "C7–Rh(s)": [2.15], "C9–Rh(s)": [2.36], "C10–Rh(s)": [1.95, 1.97, 2.03], "O11–Rh(s)": [2.11]}, "own_bonds_Å": {"C1–C2": 1.44, "C2–C4": 1.44, "C4–C6": 1.46, "C6–C7": 1.45, "C7–C9": 1.45, "C9–C10": 1.48, "C9–O11": 1.3}, "bader_charge_e": -1.2, "bader_charges_e": {"C1": -0.31, "C2": -0.07, "C4": -0.08, "C6": -0.18, "C7": -0.09, "C9": 0.71, "C10": -0.33, "O11": -1.02}, "work_function_eV": {"clean": 5.15, "with_it": 4.83}, "d_band_centre_of_the_bonded_atoms_when_clean_eV": -1.78, "largest_move_of_a_slab_atom_Å": 0.4, "wavenumbers_cm-1": "155 234 261 290 295 350 367 388 415 426 449 489 509 549 598 626 693 781 822 879 946 979 1097 1128 1201 1206 1274 1342 1360 1377 2989 3003 3026", "poses_and_their_eV_above_it_on_the_structures_mesh": [["C to 3 Rh (×2); C to 1 Rh (×4); C to 2 Rh; O to 1 Rh", 0.0], ["C to 4 Rh; C to 1 Rh (×4); C to 3 Rh; O to 2 Rh", 0.02], ["C to 4 Rh; C to 1 Rh (×4); C to 2 Rh; C to 3 Rh; O to 2 Rh", 0.05], ["C to 3 Rh; C to 1 Rh (×4); C to 2 Rh; C to 4 Rh; O to 1 Rh", 0.07], ["C to 3 Rh (×2); C to 1 Rh (×2); O to 2 Rh", 0.29]], "structure_Å": "C1 0.00 0.00 0.05; C2 -0.16 -0.84 1.21; H3 -0.84 -0.49 2.00; C4 0.68 -1.94 1.57; H5 0.52 -2.30 2.59; C6 1.79 -2.62 0.91; C7 2.40 -3.66 1.70; H8 2.04 -3.92 2.71; C9 3.68 -4.17 1.26; C10 4.22 -3.44 0.10; O11 4.28 -5.19 1.79; Rh(s) 0.71 -1.02 -1.48; Rh(s) -1.38 0.66 -1.27; Rh(s) 1.08 1.53 -0.61; Rh(s) -0.70 -2.75 0.11; Rh(s) 2.71 -2.64 -1.01; Rh(s) 1.30 -4.61 0.12; Rh(s) 3.53 -6.22 0.10; Rh(s) 4.91 -4.47 -1.41; Rh(s) 5.27 -1.91 -0.57"}, "run_times": ["a search for a fragment's poses with the learned potential PET-MAD (83 atoms): 612 s on 16 vCPUs (AMD EPYC).", "relaxations with a learned potential, and not DFT (83 atoms): 33 s on one shared H100.", "rev-vdW-DF2 relaxation of a slab, 6 runs (72 to 83 atoms): 34 to 260 s each on 16 vCPUs (AMD EPYC, Intel Xeon).", "rev-vdW-DF2 single point on a slab, with a search for lower electronic states, 4 runs (72 to 83 atoms): 25 to 363 s each on 16 vCPUs (AMD EPYC).", "r²SCAN+rVV10 single point on a slab, with a search for lower electronic states, 2 runs (72 to 83 atoms): 122 to 154 s each on 16 vCPUs (AMD EPYC).", "optB88-vdW single point on a slab, with a search for lower electronic states, 2 runs (72 to 83 atoms): 38 to 69 s each on 16 vCPUs (AMD EPYC).", "RPBE single point on a slab, with a search for lower electronic states, 2 runs (72 to 83 atoms): 29 to 44 s each on 16 vCPUs (AMD EPYC).", "rev-vdW-DF2 force constants of an adsorbate by finite differences in the DFT code, 2 runs (83 atoms): 595 to 1,121 s each on 16 vCPUs (AMD EPYC)."]}